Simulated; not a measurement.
{"formula": "InGeSe", "space_group": "R-3m", "property": "Seebeck coefficient against doping and temperature", "of": {"carriers": "electrons"}, "method": {"name": "Boltzmann equation at a constant relaxation time, on r²SCAN's bands with spin–orbit coupling and without rVV10", "program": "The DFT code and BoltzTraP2 26.3.1", "known_error": "In our tests on 18 doped crystals with gaps under 1 eV in r²SCAN, it missed 76 measured coefficients by 24 μV/K in the median, and nine in ten by under 100. Our checks add no k-points between the lines that a note describes, so a value can occasionally be off by several times what they show, above all where many bands cross near an edge, as in a supercell."}, "notes": ["The undoped values hang on the gap, and the coefficient above all on the assumption that electrons and holes have the same relaxation time. At 300 K they hold only for a perfect crystal, since a real one's defects can outnumber so few carriers.", "Each mass is that of one parabolic band with as many electrons and the same conductivity or Seebeck coefficient. Those are of the electrons alone, and count the undoped crystal's own among them.", "The values without an axis are for grains of all orientations side by side.", "While one sign of carrier conducts, the coefficient depends on how the relaxation time changes with energy, and not on its length. The second set of values has scattering in proportion to the density of states, which in doped crystals missed measurements by more, nearly always falling short, and sometimes had the wrong sign.", "Doping only moves the Fermi level in the static crystal's bands, which is crude at 10²¹ per cm³. Phonon drag and polarons are left out, and whether the crystal can be so doped or so heated isn't calculated."], "caution": "Some of these results are doubtful; see the notes after them.", "values": {"net_doping_per_cm3": [1e+18, 1e+19, 1e+20, 1e+21], "seebeck_coefficient_microvolt_per_K": {"300 K": [-157, -51, null, null], "600 K": [-244, -101, null, null], "900 K": [-206, -152, null, null]}, "seebeck_coefficient_with_scattering_by_density_of_states_microvolt_per_K": {"300 K": [-105, -14, null, null], "600 K": [-179, -39, null, null], "900 K": [-199, -69, null, null]}, "seebeck_coefficient_by_axis_microvolt_per_K": {"a": {"300 K": [-160, -53, null, null], "600 K": [-250, -106, null, null], "900 K": [-268, -161, null, null]}, "c": {"300 K": [-153, -47, null, null], "600 K": [-231, -92, null, null], "900 K": [-103, -132, null, null]}}, "conductivity_over_relaxation_time_1e18_per_ohm_m_s": {"300 K": [0.37, 2.7, null, null], "600 K": [0.33, 2.5, null, null], "900 K": [0.43, 2.3, null, null]}, "conductivity_over_relaxation_time_by_axis_1e18_per_ohm_m_s": {"a": {"300 K": [0.35, 2.7, null, null], "600 K": [0.32, 2.6, null, null], "900 K": [0.4, 2.4, null, null]}, "c": {"300 K": [0.41, 2.7, null, null], "600 K": [0.35, 2.5, null, null], "900 K": [0.49, 2.2, null, null]}}, "undoped_seebeck_coefficient_microvolt_per_K": {"300 K": -317, "600 K": -168, "900 K": -119}, "undoped_seebeck_coefficient_with_scattering_by_density_of_states_microvolt_per_K": {"300 K": -683, "600 K": -347, "900 K": -235}, "undoped_seebeck_coefficient_by_axis_microvolt_per_K": {"a": {"300 K": -668, "600 K": -360, "900 K": -264}, "c": {"300 K": null, "600 K": 44, "900 K": 56}}, "undoped_conductivity_over_relaxation_time_1e18_per_ohm_m_s": {"300 K": 0.00032, "600 K": 0.046, "900 K": 0.3}, "undoped_conductivity_over_relaxation_time_by_axis_1e18_per_ohm_m_s": {"a": {"300 K": 0.00024, "600 K": 0.036, "900 K": 0.24}, "c": {"300 K": 0.00049, "600 K": 0.066, "900 K": 0.4}}, "undoped_carriers_of_each_sign_per_cm3": {"300 K": 600000000000000.0, "600 K": 1.1e+17, "900 K": 8.2e+17}, "fermi_level_above_the_conduction_band_bottom_eV": {"300 K": [0.04, 0.21, null, null], "600 K": [0.0, 0.19, null, null], "900 K": [-0.05, 0.15, null, null]}, "conductivity_mass_in_electron_masses": {"300 K": [0.076, 0.1, null, null], "600 K": [0.088, 0.11, null, null], "900 K": [0.1, 0.12, null, null]}, "seebeck_mass_in_electron_masses": {"300 K": [0.065, 0.08, null, null], "600 K": [0.072, 0.085, null, null], "900 K": [0.083, 0.098, null, null]}, "highest_power_factor_over_relaxation_time_1e10_W_per_m_K2_s": {"300 K": 0.94, "600 K": 4.6, "900 K": 14}, "doping_at_that_power_factor_per_cm3": {"300 K": 1e+18, "600 K": 7e+19, "900 K": 1e+20}, "seebeck_coefficient_at_that_power_factor_microvolt_per_K": {"300 K": -135, "600 K": -64, "900 K": -107}, "with_a_coefficient_of_at_least_100_microvolt_per_K": {"highest_power_factor_over_relaxation_time_1e10_W_per_m_K2_s": {"600 K": 2.6}, "doping_at_that_power_factor_per_cm3": {"600 K": 6e+18}, "seebeck_coefficient_at_that_power_factor_microvolt_per_K": {"600 K": -125}}, "gap_of_these_bands_eV": 0.41}, "structure": {"cell": {"a": 4.016, "c": 35.146}, "sites": [["In", "6c", 0, 0, 0.2529], ["Ge", "6c", 0, 0, 0.1784], ["Se", "6c", 0, 0, 0.3779]], "relaxed_in": "r²SCAN+rVV10", "starting_structure": "a calculated one from the Alexandria database"}, "ground_state": {"method": "r²SCAN+rVV10", "program": "dft", "energy_above_hull_meV_per_atom": 6, "magnetic_order": "none"}, "notes_on_the_results": {"notes": ["The undoped crystal's own electrons and holes change the coefficient by 10 μV/K or more up to 10¹⁸ per cm³ at 900 K, and the second set's often at heavier doping and lower temperature too. Those values hang on the gap, and on giving electrons and holes the same relaxation time. r²SCAN usually makes a gap too narrow. HSE06 gives these bands a gap of 0.71 eV.", "The bands have a gap of 0.41 eV, against a gap of 0.43 eV without spin–orbit coupling.", "Within 0.3 eV of their bottom, the conduction bands have minima at the zone-boundary point k = (0, 0, 1.5) (one valley). Here k is in the reciprocal axes of the conventional cell. Valleys with a barrier of under 15 meV between them count as one. Where two bands cross, the interpolation can make the crossing look like a valley.", "The sums count the calculated bands' states within 1.2 eV of the band edges, with BoltzTraP2's limit on the Fermi function's argument (fd._FD_XMAX) set to 60. For the second set, our script finds the mean squared velocity at each energy in bins of 0.005 meV, on up to eight randomly shifted k-meshes.", "BoltzTraP2 interpolated the bands from 423 k-points that symmetry leaves distinct, and misses further points near the edges by about 1 meV. The crystal's lattice planes lie up to 11.7 Å apart, so each k-point near a band edge was put on a line of 16 across the zone, at right angles to those planes. As a check, the sums were repeated with lines of half as many, and with a Fourier series that is smoother from one line to the next, each time with other random shifts. That changes the given tables of Seebeck coefficients and conductivities by 2% or less, with a coefficient's size taken as at least 86 μV/K and at most 500. Any that it changes by over 5%, or doesn't give, is null, as is an axis's coefficient wherever its conductivity is. So is any mass or power factor that rests on one, or itself changes by over 10%, or whose best doping isn't settled.", "A Seebeck coefficient is also null where the Fermi level would lie over 0.5 eV beyond the gap, which wasn't calculated.", "The highest power factor is sought among the dopings of 10¹⁷ to 10²¹ per cm³ that give the coefficient the carriers' own sign, and leave the Fermi level within 0.5 eV of the gap. At 600 and 900 K it is still rising at one of those limits. At 600 K its coefficient is under 100 μV/K in size, so the carriers' own conduction of heat would leave a poor thermoelectric.", "The remaining notes are on the crystal's structure and ground state.", "In r²SCAN+rVV10, a gap as narrow as this crystal's is often half the real one, or less."]}, "run_times": {"this_property": ["r²SCAN single point, 2 runs (6 atoms): 4 s (100 k-points) and 13 s (338 k-points) on 4 vCPUs.", "r²SCAN single point with band energies, 2 runs (6 atoms, 169 k-points): 7 s (bands at 3 k-points) and 8 s (bands at 88 k-points) on 4 vCPUs (Intel Xeon).", "r²SCAN+SOC single point with band energies, 3 runs (6 atoms, 98 k-points): from 8 s (bands at 42 k-points) to 12 s (bands at 40 k-points) on 16 vCPUs (AMD EPYC), summing to 28 s.", "r²SCAN+SOC single point with band energies, 3 runs (6 atoms, 98 k-points): from 17 s (bands at 19 k-points) to 2.2 min (bands at 165 k-points) on 4 vCPUs, summing to 4.4 min.", "BoltzTraP2, band interpolation and Boltzmann transport, 3 runs (6 atoms, 5 bands): from 17 s to 31 s (both of those: 423 irreducible k-points) on 4 vCPUs (AMD EPYC), summing to 76 s.", "BoltzTraP2, band interpolation and search for valleys (6 atoms, 5 bands, 99 irreducible k-points): 11 s on 4 vCPUs (Intel Xeon).", "Together these used 33 vCPU-minutes."]}}